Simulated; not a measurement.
{"formula": "SrSc2S4", "space_group": "Pnma", "property": "point defect", "of": {"defect": "Li on Sr's site"}, "method": {"name": "r²SCAN supercell at one k-point, searched from several starting structures in PBEsol, corrected for its size, and set against HSE06's band edges", "program": "VASP 6.6.1, with our DFT code for the band edges and the permittivity, and pydefect 0.10.1 for the correction", "known_error": "Twenty-four acceptors' levels were 0.26 eV from measured ones on average, and mostly too deep, and localised holes were up to 0.8 eV too deep; formation energies were 0.5 eV off for Schottky and Frenkel pairs, nearly all in halides, and a like calculation of neutral oxygen vacancies was 0.8 eV off."}, "notes": ["Charges from +1 to −1 were calculated, in a supercell of 84 atoms whose images lie 11.4 Å apart. There, at one mean-value k-point, away from Γ, VASP relaxed eleven defect structures with PBEsol, and then, with r²SCAN, the best at each charge that the defect held. A relaxation stops, often at its first step in the second functional, once it is predicted to gain under 4 meV more in the first or 8 meV in the second, and that gain is counted. One that runs out of steps may have up to 50 meV left. The size correction (after Kumagai and Oba) uses a static permittivity of 15.1 to 18.8 by axis.", "Only the nearest neighbours are listed, so longer bonds may be left out.", "The remaining notes are on the crystal's structure and ground state.", "The gap in r²SCAN is typically 20 to 30% too narrow, by our tests."], "caution": "Some of these results are doubtful; see the notes after them.", "structure": {"cell": {"a": 11.692, "b": 3.793, "c": 13.707}, "sites": [["Sr", "4c", 0.2392, 0.25, 0.1661], ["Sc", "4c", 0.0598, 0.25, 0.3903], ["Sc", "4c", 0.0811, 0.25, 0.9014], ["S", "4c", 0.0863, 0.25, 0.5747], ["S", "4c", 0.2964, 0.25, 0.8398], ["S", "4c", 0.3777, 0.25, 0.5269], ["S", "4c", 0.4721, 0.25, 0.2844]], "relaxed_in": "r²SCAN", "starting_structure": "a measured one from the Crystallography Open Database"}, "values": {"host_band_gap_eV": 2.33, "stable_charges": [0, -1], "further_charges_may_be_stable": true, "transition_levels": [{"charges": "0/-1", "above_valence_band_eV": 0.1, "below_conduction_band_eV": 2.24}], "formation_energy_with_fermi_level_at_valence_band_top_eV": {"+1": 1.61, "0": 1.46, "-1": 1.56}, "formation_energy_with_fermi_level_in_mid_gap_eV": 0.39, "growth_for_these_energies": {"favours_the_defect": "most", "chemical_potentials_from_elements_at_0_K_eV": {"Li": -2.6, "Sr": -5.2}, "in_equilibrium_with": ["elemental S", "solid Sc₂S₃ from the Materials Project", "solid LiScS₂ from the Materials Project"]}, "unpaired_electrons": {"0": 1, "-1": 0}}, "ground_state": {"method": "r²SCAN", "program": "our DFT code", "energy_above_hull_meV_per_atom": 0, "magnetic_order": "none"}, "notes_on_the_results": {"notes": ["Aligned by the mean electrostatic potential, HSE06's valence-band top lies 0.34 eV below r²SCAN's, and its conduction-band bottom 0.26 eV above r²SCAN's, whose gap is 1.73 eV with the supercell's settings. Unless it is said below, a deep level stays put while those edges move, so its depth changes by that edge's shift.", "At the level (0/−1) the hole is localised on a single S (one with 3 Sc and 1 Sr neighbours), though it is at the point of spreading. Its energy is taken from the orbital that it empties, in the distorted cell with that orbital filled, since r²SCAN would spread it out, and moves with the valence-band top from r²SCAN to HSE06. In our tests holes that spread this far over their neighbours came out 0.2 to 0.3 eV too deep in a cell of the usual size. So this acceptor may really be shallow. It isn't known whether the defect can turn positive, since no starting structure put a second hole into the first one's distortion.", "At a charge of −1, it has 5 S at 2.53 to 2.78 Å and 1 Sc at 3.07 Å, where Sr had 8 S at 3.02 to 3.19 Å (of which 4 S are now 4.09 to 4.60 Å away), and lies 1.7 Å off the site. At a charge of 0 the defect has the localised hole. 46% of its orbital is on one S, with 8% on another S nearby. The first S's 3 bonds to Sc, of 2.54 to 2.57 Å, lengthen by between 0.08 and 0.16 Å, and its bond to Sr, of 3.11 Å, lengthens by 0.12 Å.", "At a charge of +1 it or the atoms near it can rearrange, but the best such structure that was found misses being stable by 0.15 eV where it comes nearest: it has 7 S at 2.47 to 3.09 Å, where Sr had 8 S at 3.02 to 3.19 Å (of which 1 S is now 3.92 Å away), and lies 0.8 Å off the site, and 2 S atoms have moved 0.9 to 1.0 Å towards the defect's site, and two S have formed a bond of 2.10 Å.", "These further numbers aren't settled. The distortion that traps the hole costs 0.50 eV, so that its light would peak at 1.73 eV.", "With the Fermi level less than 0.77 eV below the conduction-band bottom its energy is below zero, so it would form until it had pushed the Fermi level back."]}, "run_times": {"this_property": ["Our DFT code, r²SCAN single point (28 atoms, 20 k-points): 49 s on 4 vCPUs (Intel Xeon Platinum 8259CL).", "Our DFT code, HSE06 single point with band energies (28 atoms, 24 k-points, bands at 2 k-points): 4.1 min on 32 vCPUs (AMD EPYC).", "Our DFT code, r²SCAN single point with band energies (28 atoms, 48 k-points, bands at 4 k-points): 11 s on 16 vCPUs (AMD EPYC).", "Our DFT code, r²SCAN DFPT Γ-point phonons, permittivity and Born charges with their ground state (28 atoms, 24 k-points, further k-points of its own for the field's response): 2.6 min on 16 vCPUs (AMD EPYC).", "pydefect, finite-size charge corrections, 23 runs: 2 to 3 s each on 4 vCPUs (AMD EPYC), summing to 58 s.", "Its runs, timed or not, include those on the perfect crystal, and any on an element, but not those behind its hull of competing phases."]}}